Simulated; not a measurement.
{"subject": "Diffusion of one Ti adatom at a B step (with a triangular microfacet) of Co(0001)", "series": ["Adatoms at a B step (with a triangular microfacet) of Co(0001), in which the adatom changes", "Ti adatoms at a B step (with a triangular microfacet) of metals' close-packed faces, in which the substrate's metal changes"], "substrate": "The cell has Co₁₀₈ and one adatom, in 7.55 × 17.90 Å at 90°, and is 24.6 Å high. It was cut from the hcp crystal (a = 2.516 Å in RPBE, and r²SCAN+rVV10's c/a of 1.626), with close-packed rows along x, and its lowest 54 atoms are held. The slab is the vicinal (1 0 -1 8) face, whose straight steps have no kinks and lie only four or five rows apart. In RPBE the slab's moments of over 0.3 μB are all parallel. The clean slab was relaxed in each semilocal method, also from one random shake, which found nothing lower by over 0.02 eV. No other reconstruction was tried, whatever the real face does.", "method": {"RPBE": "Plane-wave PAW in the DFT code, with a cutoff of 420 eV (the middle of a smooth one), 4 × 2 k-points shifted off Γ, Gaussian smearing of 0.15 eV extrapolated to zero, and a dipole correction. Spin is collinear, with a free moment. Each site and saddle is converged to 0.03 eV/Å on DFT's own forces, and each saddle's DFT curvature along its path is negative or nearly zero, unless a doubt says otherwise. Forces had an SCF tolerance of 1e-6 eV an atom, which is looser than the default. Each energy had the default, and the program's search for lower electronic states. In a magnetic slab that search keeps the order of the slab's moments.", "r²SCAN+rVV10": "Converged in the same way at its own lattice constant (-2.1%), with a cutoff of 510 eV. RPBE's points didn't give its barriers, so it had a search of its own, from those paths.", "search": "The learned potential PET-OMat-S v1.0.0, corrected to this case's 283 RPBE points, proposed the structures. From 16 unlike places it found 8 sites and traced 8 paths between sites, and 1 exchange with one surface atom, of which DFT followed the lowest if it came within about 0.6 eV of the hops. Every energy here is DFT's, but which sites a saddle joins, and the stability of each point in other directions, rest on that corrected potential.", "left_out": "The energies have no zero-point or thermal part, and no spin–orbit coupling. The cell is neutral, and the surface has no defects but those named."}, "known_errors": ["Against 5 measured barriers along steps, r²SCAN+rVV10's median error is 35% (0.27 eV), and against 10 measured Ehrlich–Schwoebel barriers it is 0.15 eV (120% of their mean size), with 0.68 eV the worst. PBEsol's are 39% and 136%, and RPBE's 30% and 98%. Always guessing the median measured value would err by 18% and 0.05 eV (44%), so both miss our marks. It was noticed afterwards that one measured descent probably counts from a trap at the step's brink. Counted so, r²SCAN+rVV10's median error falls to 0.10 eV (85%), which still misses. Real steps have kinks, at which descent can be easier. On flat faces, mostly of metals, r²SCAN+rVV10's barriers have a median error of 26% against 87 measurements, which misses our mark of 20%.", "Against 26 measured adsorption energies of metal atoms, nearly all on metals, r²SCAN+rVV10's median error is 26% (0.53 eV; always guessing the measured median gives 15%), and it binds too strongly in 21. That misses our mark of 10%.", "A harder search from other starts, begun on another potential, was made for 7 random cases of this sort (1 slower one had not ended, and may do worse). It changed none of 27 barriers by over 0.03 eV, and 1 more had a value in only one of the searches. Rearranged structures are only met by chance, and it met one over 0.1 eV below the usual search's lowest in none of those cases.", "In 4 random cases at steps, one more layer with a finer k-mesh and more vacuum changed barriers by a mean of 0.02 eV (4% of their mean size) and at most 0.05 eV, and adsorption energies by a mean of 0.01 eV (1% or less of their mean size) and at most 0.01 eV. It changed one case's Ehrlich–Schwoebel barriers by more, from +0.09 to -0.06 eV by a hop, and from -0.07 to -0.16 by exchange. Wider terraces weren't tried. "], "meanings": "An adsorption energy is from the clean slab and the free atom, and is negative where the atom binds. The terrace's hop runs along the step, between the first and second rows behind the edge's own. A barrier for descending counts from the lowest site at the brink, or from the terrace's if the brink has none. An Ehrlich–Schwoebel barrier is the descent's saddle less that of the terrace's hop. In an exchange the adatom takes the place of an atom of the edge, and pushes it out to the step's foot. Exchange on the terrace and along the foot isn't covered, though on some (100) faces it is the terrace's easier move.", "energies_eV": {"barrier for hopping on the terrace": {"RPBE": 0.161, "r²SCAN+rVV10": 0.118}, "barrier for hopping along the step's foot": {"RPBE": 0.102, "r²SCAN+rVV10": 0.087}, "barrier for descending by a hop": {"r²SCAN+rVV10": 0.372}, "Ehrlich–Schwoebel barrier, by a hop": {"r²SCAN+rVV10": 0.393}, "barrier for descending by exchange": {"RPBE": 0.387, "r²SCAN+rVV10": 0.372}, "Ehrlich–Schwoebel barrier, by exchange": {"RPBE": 0.383, "r²SCAN+rVV10": 0.393}, "energy at the step's foot, from the terrace": {"RPBE": -0.436, "r²SCAN+rVV10": -0.503}, "adsorption energy at the step's foot": {"RPBE": -5.279, "r²SCAN+rVV10": -5.433}}, "not_found": ["RPBE has no barrier for descending by a hop, as it didn't converge on a saddle at the top of the path."], "rates_per_second": {"about": "At 25, 100, 250 and 400 °C, for crossing one copy of that saddle from the site that its barrier counts from, by transition-state theory with no tunnelling or recrossing. Every method takes RPBE's prefactors, which treat the adatom alone, on a held slab, as a quantum harmonic oscillator. The prefactors haven't been checked against measurements, and an error of 0.1 eV in a barrier changes a rate 49-fold at 25 °C and 5.6-fold at 400 °C.", "hopping on the terrace": {"prefactor": "2.8e12, 2.8e12, 2.8e12, 2.8e12 (from vibrations of 2.5, 2.7 and 7.5 THz at the site, and 2.5 and 7.3 THz across the saddle)", "note": "The barrier is under 3 kT from 250 °C in r²SCAN+rVV10, and from 400 °C in RPBE. The motion is then no longer by separate hops, and the rate is only a scale.", "RPBE": "5.4e9, 1.9e10, 7.9e10, 1.7e11", "r²SCAN+rVV10": "2.9e10, 7.2e10, 2.0e11, 3.7e11"}, "hopping along the step's foot": {"prefactor": "2.0e12, 2.0e12, 2.0e12, 2.0e12 (from vibrations of 2.1, 3.8 and 6.5 THz at the site, and 4.3 and 6.0 THz across the saddle)", "RPBE": "3.7e10, 8.3e10, 2.0e11, 3.4e11", "r²SCAN+rVV10": "6.7e10, 1.3e11, 2.9e11, 4.4e11"}, "descending by a hop": {"prefactor": "2.8e12, 2.8e12, 2.8e12, 2.8e12 (assumed to be that for hopping on the terrace, so these rates may be tenfold off or more)", "r²SCAN+rVV10": "1.5e6, 2.7e7, 7.3e8, 4.6e9"}, "descending by exchange": {"prefactor": "2.8e12, 2.8e12, 2.8e12, 2.8e12 (assumed to be that for hopping on the terrace, so these rates may be tenfold off or more)", "RPBE": "8.1e5, 1.7e7, 5.2e8, 3.5e9", "r²SCAN+rVV10": "1.5e6, 2.7e7, 7.3e8, 4.6e9"}}, "sites_and_saddles_in_RPBE": {"terrace site": {"nearest_neighbours_A": "1 Co at 2.25, 2 Co at 2.28", "distance_beyond_the_edge's_row_A": -3.55, "height_over_the_edge's_row_A": 1.77, "most_displaced_atom_of_the_slab": "Co, by 0.06 Å", "adatom's_Bader_charge_e": 0.95, "adatom's_Hirshfeld_moment_muB_along_the_top_layer's": -1.13, "change_in_the_work_function_eV": -0.57, "atoms_around_the_adatom_A": "Ti 0.00 0.00 0.00; Co 0.00 1.82 -1.32; Co 1.30 -0.37 -1.83; Co -1.30 -0.37 -1.83; Co 2.50 1.74 -1.30; Co -2.50 1.74 -1.30; Co 0.00 -2.44 -2.27; Co 0.00 0.82 -3.60; Co 1.26 3.86 -0.92; Co -1.26 3.86 -0.92"}, "saddle on the terrace": {"energy_over_the_terrace_site_eV": 0.161, "nearest_neighbours_A": "1 Co at 2.21, 1 Co at 2.25, 1 Co at 2.41", "distance_beyond_the_edge's_row_A": -3.03, "height_over_the_edge's_row_A": 1.83, "most_displaced_atom_of_the_slab": "Co, by 0.06 Å", "adatom's_Bader_charge_e": 0.93, "adatom's_Hirshfeld_moment_muB_along_the_top_layer's": -1.21, "change_in_the_work_function_eV": -0.61, "adatom's_rough_share_of_the_motion_along_the_path": 0.95, "atoms_around_the_adatom_A": "Ti 0.00 0.00 0.00; Co -0.20 -0.88 -2.02; Co 1.10 1.30 -1.48; Co -1.45 1.26 -1.46; Co 2.32 -0.83 -1.95; Co -2.70 -0.83 -1.96; Co -0.18 3.34 -1.09; Co 1.08 0.33 -3.77; Co 1.07 -2.94 -2.48; Co -1.45 0.33 -3.77; Co 3.59 1.27 -1.49; Co -0.19 2.47 -3.28; Co -1.45 -2.94 -2.48"}, "site at the brink": {"energy_over_the_terrace_site_eV": 0.157, "nearest_neighbours_A": "2 Co at 2.24, 1 Co at 2.36", "distance_beyond_the_edge's_row_A": -1.54, "height_over_the_edge's_row_A": 1.77, "most_displaced_atom_of_the_slab": "Co, by 0.06 Å", "adatom's_Bader_charge_e": 0.91, "adatom's_Hirshfeld_moment_muB_along_the_top_layer's": -1.21, "change_in_the_work_function_eV": -0.6, "atoms_around_the_adatom_A": "Ti 0.00 0.00 0.00; Co -1.32 -0.21 -1.80; Co 1.32 -0.21 -1.80; Co 0.00 1.92 -1.36; Co 0.00 -2.28 -2.24; Co 2.50 1.87 -1.35; Co -2.50 1.87 -1.35; Co 0.00 1.00 -3.56; Co 2.52 -2.30 -2.29; Co -2.52 -2.30 -2.29; Co 3.77 -0.18 -1.79"}, "saddle of the descent by exchange": {"energy_over_the_terrace_site_eV": 0.544, "nearest_neighbours_A": "1 Co at 2.25, 2 Co at 2.31", "distance_beyond_the_edge's_row_A": -0.56, "height_over_the_edge's_row_A": 1.0, "most_displaced_atom_of_the_slab": "Co, by 1.44 Å, with its neighbours 1 Ti at 2.25, 1 Co at 2.36, 1 Co at 2.37 Å", "adatom's_Bader_charge_e": 1.0, "adatom's_Hirshfeld_moment_muB_along_the_top_layer's": -0.96, "change_in_the_work_function_eV": -0.35, "adatom's_rough_share_of_the_motion_along_the_path": 0.47, "atoms_around_the_adatom_A": "Ti 0.00 0.00 0.00; Co 0.00 2.18 -0.56; Co 1.32 -1.38 -1.30; Co -1.32 -1.38 -1.30; Co 2.47 0.83 -0.83; Co -2.47 0.83 -0.83; Co 0.00 -0.12 -2.96; Co 1.26 2.03 -2.55; Co -1.26 2.03 -2.55; Co 0.00 -3.42 -1.76; Co -2.51 -0.13 -3.04; Co 2.51 -0.13 -3.04; Co -3.77 -1.25 -1.25"}, "site at the step's foot": {"energy_over_the_terrace_site_eV": -0.436, "nearest_neighbours_A": "1 Co at 2.35, 2 Co at 2.37, 2 Co at 2.62", "distance_beyond_the_edge's_row_A": 2.27, "height_over_the_edge's_row_A": -0.13, "most_displaced_atom_of_the_slab": "Co, by 0.08 Å", "adatom's_Bader_charge_e": 1.04, "adatom's_Hirshfeld_moment_muB_along_the_top_layer's": -1.14, "change_in_the_work_function_eV": -0.26, "atoms_around_the_adatom_A": "Ti 0.00 0.00 0.00; Co 0.00 -1.02 -2.11; Co -1.29 1.15 -1.63; Co 1.29 1.15 -1.63; Co -1.26 -2.27 -0.36; Co 1.26 -2.27 -0.36; Co -2.50 -0.98 -1.98; Co 2.50 -0.98 -1.98; Co 0.00 3.20 -1.14; Co 0.00 0.85 -3.72"}, "saddle along the step's foot": {"energy_over_the_terrace_site_eV": -0.333, "nearest_neighbours_A": "1 Co at 2.22, 1 Co at 2.23, 1 Co at 2.57, 1 Co at 2.58", "distance_beyond_the_edge's_row_A": 2.11, "height_over_the_edge's_row_A": -0.03, "most_displaced_atom_of_the_slab": "Co, by 0.14 Å", "adatom's_Bader_charge_e": 1.05, "adatom's_Hirshfeld_moment_muB_along_the_top_layer's": -1.01, "change_in_the_work_function_eV": -0.29, "adatom's_rough_share_of_the_motion_along_the_path": 0.95, "atoms_around_the_adatom_A": "Ti 0.00 0.00 0.00; Co 0.00 1.37 -1.75; Co 0.00 -2.19 -0.41; Co -1.25 -0.82 -2.09; Co 1.26 -0.82 -2.09; Co -2.50 -2.04 -0.42; Co 2.50 -2.04 -0.42; Co -2.51 1.28 -1.64; Co 2.52 1.28 -1.64; Co -1.25 3.40 -1.22; Co 1.26 3.40 -1.22; Co 0.00 -2.99 -2.65; Co -1.27 1.02 -3.79; Co 1.28 1.02 -3.79"}}, "clean_surface": {"work_function_eV": {"RPBE": 4.44, "r²SCAN+rVV10": 4.71}, "largest_Hirshfeld_moment_of_an_atom_muB": {"RPBE": 1.9, "r²SCAN+rVV10": 2.01}}, "free_atom": {"moment_muB": {"RPBE": 3.7, "r²SCAN+rVV10": 4.0}, "note": "Each is that method's lowest state, while the real atom has 2 unpaired electrons (by ASE's table)."}, "run_times": ["r²SCAN+rVV10 relaxation of a bulk metal in the DFT code (2 atoms): 14 s on 8 vCPUs (AMD EPYC).", "r²SCAN+rVV10 relaxation of a clean slab (108 atoms): 947 s on 16 vCPUs (AMD EPYC).", "RPBE relaxation of a bulk metal in the DFT code (2 atoms): 13 s on 8 vCPUs (AMD EPYC).", "RPBE relaxation of a clean slab, 2 runs (108 atoms): 73 to 461 s each on 16 vCPUs (AMD EPYC).", "search for sites and paths on the learned potential PET-OMat-S v1.0.0 (109 atoms): 389 s on 8 vCPUs (AMD EPYC).", "RPBE single points that steer the search in the DFT code, 10 runs (109 atoms): 275 to 2,635 s each on 16 vCPUs (AMD EPYC, Intel Xeon, Intel Xeon 6975P-C, Intel Xeon Platinum 8259CL, Intel Xeon Platinum 8488C).", "search for sites and paths on the learned potential PET-OMat-S v1.0.0, corrected to the DFT points so far, 39 runs (109 atoms): 324 to 3,302 s each on 8 vCPUs (AMD EPYC, Intel Xeon).", "RPBE points that settle a minimum, and its search for lower states, in the DFT code, 6 runs (109 atoms): 1,152 to 3,713 s each on 16 vCPUs (AMD EPYC, Intel Xeon).", "RPBE points that settle a saddle, and its search for lower states, in the DFT code, 17 runs (109 atoms): 796 to 6,030 s each on 16 vCPUs (AMD EPYC, Intel Xeon, Intel Xeon 6975P-C).", "search for sites and paths on the learned potential PET-OMat-S v1.0.0, corrected to the DFT points so far, 2 runs (109 atoms): 333 to 724 s each on 16 vCPUs (Intel Xeon).", "RPBE points that settle a saddle, and its search for lower states, in the DFT code, 9 runs (109 atoms): 60 to 254 s each on one H100.", "RPBE single point of a clean slab, with the search for lower states, in the DFT code (108 atoms): 435 s on 16 vCPUs (AMD EPYC).", "RPBE states of a free atom in the DFT code (1 atoms): 65 s on 8 vCPUs (AMD EPYC).", "RPBE single points for the adatom's vibrations in the DFT code, 5 runs (109 atoms): 41 to 49 s each on one H100.", "r²SCAN+rVV10 single point of a clean slab, with the search for lower states, in the DFT code (108 atoms): 1,013 s on 16 vCPUs (AMD EPYC).", "r²SCAN+rVV10 states of a free atom in the DFT code (1 atoms): 75 s on 8 vCPUs (AMD EPYC).", "r²SCAN+rVV10 points that settle a minimum, and its search for lower states, in the DFT code, 10 runs (109 atoms): 73 to 184 s each on one H100.", "r²SCAN+rVV10 points that settle a saddle, and its search for lower states, in the DFT code, 22 runs (109 atoms): 83 to 707 s each on one H100.", "r²SCAN+rVV10 single points that steer the search in the DFT code, 13 runs (109 atoms): 26 to 96 s each on one H100.", "RPBE points that settle a minimum, and its search for lower states, in the DFT code (109 atoms): 83 s on one H100."]}